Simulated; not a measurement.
{"stack": "ZrO₂/SiO₂ on Si(001)", "model": "The clean cell has 289 atoms and is 10.9 × 10.9 Å in the plane. It repeats 16 Å of Si, 6 Å of amorphous SiO₂, 10 Å of amorphous ZrO₂ and 6 Å of amorphous SiO₂, with no vacuum. The cell is a periodic stack of 16 Å of Si(001), at its own r²SCAN lattice in the plane, and 10 Å of amorphous ZrO₂, of about 5.5 g/cm³, with 6 Å of amorphous SiO₂ between them on each side. The channel's two faces have 24 Si–O and 4 Si–H bonds, and 2 Si–Si between their own atoms. The film has just enough oxygen to close every shell. The learned potentials NEP89 and PET-MAD melted the film and cooled it over about 160 ps, with restraints that kept the faces' chosen bonds, the layers and a small dipole, and kept it from crystallising. It was chosen from several such quenches for a clean gap and a weak field in the channel, in r²SCAN, as HfO₂/SiO₂ on Si(001), whose elements were then changed. r²SCAN made and undid 12 defects in it, to let it settle, and relaxed its atoms and its period. A real interface has many local structures, and this is only one model.", "method": "Plane-wave PAW DFT, with waves that fade out about a cutoff of 510 eV and end at 561, the one k-point (¼, ¼, ¼) and 0.01 eV of Gaussian smearing. The meta-GGA r²SCAN and the screened hybrid HSE06 each relaxed all the atoms, at a fixed lattice. A layer's band edges are calculated apart, in the same functional on a k-mesh, and lined up by the potential at its inner atoms. They are the bulk material's, and lack a thin layer's confinement, though a monolayer's are those of the lone sheet. A crystal's have r²SCAN's shift from spin–orbit coupling, which nothing else has, and a glass's lie in the tails of its bands. The edges of Si are its own crystal's, unstrained, over the whole zone and with r²SCAN's shift from spin–orbit coupling. The edges of amorphous SiO₂ are the mean highest filled and lowest empty levels of 6 bulk cells of about 110 atoms, less any on an atom that lacks a bond. They lie in its bands' tails, lack spin–orbit coupling, and in HSE06 scatter by 0.03 and 0.02 eV. Learned potentials quenched those cells, which were picked from more for a low energy and a wide gap, and DFT relaxed them. The edges of amorphous ZrO₂ are the mean highest filled and lowest empty levels of 6 bulk cells of about 110 atoms. They lie in its bands' tails, lack spin–orbit coupling, and in HSE06 scatter by 0.11 and 0.05 eV. Learned potentials quenched those cells, which were picked from more for a low energy and a wide gap, and DFT relaxed them.", "known_errors": "Against 36 measured valence offsets at insulators, HSE06 was 0.73 eV off on average (36% of their size), mostly too low. That missed our marks, but beat predicting no change between like cases. Against 21 measured barriers for electrons, counted from either edge of the channel, HSE06 was 0.62 eV off on average (19% of their size). That missed our marks, but beat predicting no change between like cases. Laboratories differ by over 1 eV on several of these pairs, and many samples have an interlayer that these stacks lack. This stack's HSE06 barrier for holes from Si into amorphous SiO₂, as a mean over its interfaces, is 0.61 eV (14%) under the median of 4 laboratories' measurements. This stack's HSE06 barrier for electrons from the valence edge of Si into amorphous SiO₂, as a mean over its interfaces, is 0.63 eV (15%) under the median of 2 laboratories' measurements. So small an interface with a glass has a dipole of its own: over the unstrained models of SiO₂ on Si(001), HSE06's barrier for holes runs from 3.4 to 4.1 eV, a range of 18%. G₀W₀'s edges aren't shown to be better than the hybrids'. It has no vertex terms or vibrations, its gap of Si is 1.41 eV, or 26% over the 1.12 measured at room temperature, and a start from r²SCAN made seven crystals' gaps 6 to 15% narrower.", "band_offsets": [{"at": "interface 1, the upper (001) face of Si under SiO₂", "from": "Si", "into": "amorphous SiO₂", "barrier for holes, eV": {"HSE06": 3.96, "HISS": 4.45, "TASK": 3.74, "r²SCAN": 3.37}, "barrier for electrons, eV": {"HSE06": 2.38, "HISS": 2.68, "TASK": 3.75, "r²SCAN": 2.23}}, {"at": "interface 2, the first interface of SiO₂ with ZrO₂", "from": "amorphous SiO₂", "into": "amorphous ZrO₂", "barrier for holes, eV": {"HSE06": -0.38, "HISS": -0.46, "TASK": -0.38, "r²SCAN": -0.24}, "barrier for electrons, eV": {"HSE06": -2.03, "HISS": -2.22, "TASK": -3.44, "r²SCAN": -2.13}}, {"at": "interface 3, the second interface of SiO₂ with ZrO₂", "from": "amorphous SiO₂", "into": "amorphous ZrO₂", "barrier for holes, eV": {"HSE06": -0.55, "HISS": -0.66, "TASK": -0.55, "r²SCAN": -0.43}, "barrier for electrons, eV": {"HSE06": -1.86, "HISS": -2.03, "TASK": -3.27, "r²SCAN": -1.94}}, {"at": "interface 4, the lower (001) face of Si under SiO₂", "from": "Si", "into": "amorphous SiO₂", "barrier for holes, eV": {"HSE06": 3.77, "HISS": 4.28, "TASK": 3.56, "r²SCAN": 3.18}, "barrier for electrons, eV": {"HSE06": 2.58, "HISS": 2.85, "TASK": 3.93, "r²SCAN": 2.43}}], "layers": [{"material": "Si", "heights_angstrom": [0.0, 15.7], "bulk_gap_eV": {"HSE06": 1.13, "HISS": 1.41, "TASK": 1.0, "r²SCAN": 0.76}, "the edges' shifts by G₀W₀ from HSE06, in the bulk crystal, eV": {"valence": -0.55, "conduction": -0.27}, "HSE06's slope of an electron's energy along z, eV/nm, by a fit that is drawn towards zero where the sites scatter": -0.02}, {"material": "amorphous SiO₂", "heights_angstrom": [15.7, 22.1], "bulk_gap_eV": {"HSE06": 7.47, "HISS": 8.54, "TASK": 8.5, "r²SCAN": 6.36}, "HSE06's slope of an electron's energy along z, eV/nm, by a fit that is drawn towards zero where the sites scatter": 0.78}, {"material": "amorphous ZrO₂", "heights_angstrom": [22.1, 32.4], "bulk_gap_eV": {"HSE06": 5.06, "HISS": 5.85, "TASK": 4.67, "r²SCAN": 3.99}, "HSE06's slope of an electron's energy along z, eV/nm, by a fit that is drawn towards zero where the sites scatter": -0.17}, {"material": "amorphous SiO₂", "heights_angstrom": [32.4, 38.1], "bulk_gap_eV": {"HSE06": 7.47, "HISS": 8.54, "TASK": 8.5, "r²SCAN": 6.36}, "HSE06's slope of an electron's energy along z, eV/nm, by a fit that is drawn towards zero where the sites scatter": 0.14}], "this_cell's_own_gap_at_its_k_point_eV": {"HSE06": 1.62, "HISS": 1.93, "TASK": 1.5, "r²SCAN": 1.2}, "structure_in_HSE06": {"lattice_angstrom": [[10.888, 0.0, 0.0], [0.0, 10.888, 0.0], [1.081, -0.368, 38.118]], "symbols": ["Si", "Si", "Si", "Si", "Si", "Si", "Si", "Si", "Si", "Si", "Si", "Si", "Si", "Si", "Si", "Si", "Si", "Si", "Si", "Si", "Si", "Si", "Si", "Si", "Si", "Si", "Si", "Si", "Si", "Si", "Si", "Si", "Si", "Si", "Si", "Si", "Si", "Si", "Si", "Si", "Si", "Si", "Si", "Si", "Si", "Si", "Si", "Si", "Si", "Si", "Si", "Si", "Si", "Si", "Si", "Si", "Si", "Si", "Si", "Si", "Si", "Si", "Si", "Si", "Si", "Si", "Si", "Si", "Si", "Si", "Si", "Si", "Si", "Si", "Si", "Si", "Si", "Si", "Si", "Si", "Si", "Si", "Si", "Si", "Si", "Si", "Si", "Si", "Si", "Si", "Si", "Si", "Si", "Si", "Si", "Si", "O", "O", "O", "O", "O", "H", "O", "H", "O", "O", "O", "O", "O", "O", "O", "O", "O", "H", "O", "H", "O", "O", "Si", "O", "O", "Zr", "Zr", "O", "O", "Zr", "O", "O", "O", "O", "Si", "O", "O", "O", "Si", "Zr", "O", "Si", "O", "Zr", "Zr", "O", "O", "Zr", "O", "O", "O", "Zr", "O", "Zr", "O", "O", "O", "Si", "O", "O", "O", "O", "O", "Si", "O", "O", "O", "O", "O", "Si", "O", "Zr", "O", "Zr", "O", "O", "O", "Zr", "Si", "Zr", "O", "O", "O", "O", "Si", "Zr", "O", "O", "Si", "O", "O", "O", "Si", "O", "O", "O", "O", "O", "O", "O", "O", "Si", "O", "O", "O", "Zr", "Si", "Zr", "O", "Zr", "O", "Zr", "O", "O", "Si", "O", "O", "O", "O", "Zr", "Si", "O", "O", "O", "O", "Si", "O", "Si", "O", "O", "O", "Si", "O", "Zr", "O", "O", "O", "O", "O", "O", "O", "O", "Zr", "O", "O", "O", "Si", "O", "Zr", "O", "O", "O", "O", "Zr", "Si", "O", "Zr", "Si", "Zr", "O", "Si", "O", "O", "Zr", "O", "O", "O", "O", "O", "Zr", "O", "Zr", "Si", "O", "Si", "O", "O", "Zr", "Si", "O", "O", "Zr", "O", "O", "O", "Si", "Zr", "O", "Zr", "O", "Zr", "O", "O"], "positions_angstrom": [[1.6, 1.72, 0.44], [4.04, 3.84, 0.31], [2.01, 7.04, 0.39], [4.11, 9.38, 0.45], [7.51, 1.79, 0.6], [9.18, 3.56, 0.65], [7.2, 6.97, 0.52], [9.47, 9.26, 0.29], [0.11, 2.75, 1.87], [2.83, 0.04, 1.65], [0.25, 8.14, 1.57], [3.03, 5.45, 1.73], [5.68, 2.77, 1.68], [8.48, 0.01, 1.74], [5.64, 8.18, 1.77], [8.31, 5.38, 1.83], [1.56, 4.15, 3.09], [4.27, 1.37, 3.01], [1.53, 9.52, 3.03], [4.34, 6.79, 3.15], [6.93, 4.09, 3.18], [9.79, 1.28, 3.22], [7.04, 9.56, 3.07], [9.79, 6.79, 3.02], [0.26, -0.06, 4.52], [2.93, 2.73, 4.4], [0.22, 5.48, 4.46], [2.91, 8.18, 4.41], [5.63, 0.02, 4.41], [8.35, 2.7, 4.46], [5.64, 5.46, 4.56], [8.41, 8.16, 4.39], [1.61, 1.36, 5.81], [4.25, 4.07, 5.83], [1.57, 6.84, 5.8], [4.29, 9.53, 5.79], [6.98, 1.35, 5.81], [9.73, 4.08, 5.8], [7.06, 6.83, 5.83], [9.73, 9.49, 5.82], [0.21, 2.72, 7.15], [2.95, 0.01, 7.18], [0.21, 8.15, 7.19], [2.91, 5.46, 7.16], [5.64, 2.72, 7.16], [8.36, -0.01, 7.14], [5.66, 8.18, 7.16], [8.39, 5.44, 7.19], [1.56, 4.11, 8.52], [4.31, 1.37, 8.55], [1.57, 9.52, 8.52], [4.29, 6.8, 8.52], [7.0, 4.07, 8.52], [9.72, 1.35, 8.5], [7.03, 9.54, 8.53], [9.74, 6.8, 8.56], [0.17, -0.03, 9.85], [2.95, 2.78, 9.86], [0.21, 5.43, 9.91], [2.95, 8.17, 9.88], [5.69, 0.02, 9.89], [8.35, 2.7, 9.88], [5.65, 5.44, 9.88], [8.37, 8.17, 9.9], [1.56, 1.37, 11.1], [4.32, 4.1, 11.3], [1.59, 6.81, 11.24], [4.35, 9.53, 11.23], [7.03, 1.35, 11.31], [9.68, 4.08, 11.22], [6.99, 6.81, 11.25], [9.71, 9.53, 11.29], [0.17, 2.65, 12.46], [2.97, 0.08, 12.43], [0.22, 8.17, 12.6], [2.97, 5.51, 12.63], [5.68, 2.72, 12.68], [8.33, -0.05, 12.72], [5.68, 8.17, 12.66], [8.34, 5.46, 12.6], [1.53, 4.04, 13.73], [4.28, 1.31, 13.96], [1.67, 9.6, 13.77], [4.26, 6.91, 14.08], [7.01, 4.12, 14.06], [9.78, 1.32, 13.96], [7.0, 9.47, 14.18], [9.73, 6.81, 13.96], [0.56, 0.18, 15.18], [2.62, 2.52, 15.1], [0.04, 5.17, 15.09], [3.28, 8.77, 15.24], [5.1, -0.49, 15.25], [8.72, 2.96, 15.22], [5.86, 5.76, 15.35], [8.24, 7.84, 15.5], [-1.05, 4.08, 15.69], [1.56, 1.39, 15.62], [7.06, 6.76, 15.79], [0.32, -0.64, 16.59], [3.03, 3.33, 16.44], [0.82, 5.8, 16.18], [2.5, 8.66, 16.71], [5.37, -0.07, 16.66], [8.17, 2.2, 16.56], [5.13, 5.4, 16.77], [8.91, 8.1, 16.99], [9.41, 7.74, 38.36], [3.94, 2.35, 38.3], [4.1, 7.88, 38.1], [1.89, 1.24, 37.1], [5.44, 3.78, 36.82], [2.88, 5.9, 37.09], [5.84, 9.59, 37.36], [8.16, 0.79, 37.26], [10.74, 3.62, 37.43], [7.86, 6.0, 37.18], [10.8, 9.21, 36.82], [13.47, 3.39, 17.99], [2.64, 1.91, 18.62], [-10.73, 11.18, 22.42], [19.78, 2.5, 28.55], [19.19, 7.6, 26.89], [12.78, 6.88, 28.19], [6.23, -0.71, 24.99], [14.5, -0.52, 30.68], [16.17, 15.06, 21.52], [-7.18, 8.77, 26.14], [10.04, 5.94, 18.04], [28.24, -5.85, 23.94], [10.01, 3.45, 34.94], [2.85, 3.17, 22.24], [12.84, -10.01, 31.78], [7.46, -0.92, 32.5], [3.02, 7.2, 22.48], [-7.53, 5.48, 28.64], [5.41, -11.27, 29.81], [7.53, 0.58, 20.33], [17.24, -4.21, 21.58], [16.86, -2.06, 21.37], [22.72, 2.74, 27.26], [-4.19, 6.29, 26.46], [14.14, 5.78, 21.77], [7.51, 3.64, 25.14], [-6.13, -4.92, 33.16], [29.08, 14.36, 29.56], [9.88, 10.99, 32.46], [16.5, -9.0, 29.35], [12.36, 0.8, 27.01], [20.85, 5.89, 28.88], [24.49, -7.85, 25.99], [6.22, 1.57, 35.71], [20.13, 12.75, 30.43], [10.76, 19.03, 35.57], [14.31, -3.25, 35.01], [11.44, 1.25, 19.96], [2.44, 5.23, 34.6], [30.63, 26.67, 24.02], [27.63, -8.39, 31.42], [5.32, 4.65, 18.17], [8.82, 2.51, 35.46], [9.18, 7.88, 32.38], [10.37, -1.93, 21.67], [7.06, 1.24, 21.72], [-5.97, -7.21, 28.6], [7.72, 8.43, 32.12], [13.14, -7.12, 28.45], [6.5, 4.93, 28.02], [5.93, -5.32, 19.36], [22.06, -2.99, 32.33], [11.19, -2.17, 34.13], [-3.62, 12.04, 28.31], [4.13, 8.25, 21.97], [17.7, -0.22, 26.87], [-1.1, 7.53, 18.24], [2.14, -3.56, 26.14], [9.27, 7.46, 35.45], [9.56, 15.53, 30.94], [11.0, 3.08, 25.36], [0.95, 7.0, 35.93], [15.73, 2.61, 32.69], [6.58, 0.88, 23.61], [11.28, -16.97, 23.23], [13.32, -3.66, 32.44], [7.83, 1.25, 35.75], [11.25, -15.94, 32.78], [24.98, 9.86, 32.88], [14.62, 12.41, 30.04], [21.28, 1.03, 21.14], [7.82, -6.32, 21.16], [11.96, 3.7, 31.86], [6.53, 7.6, 32.95], [6.5, -2.04, 27.7], [14.39, 2.53, 35.53], [8.41, 12.9, 24.1], [5.59, -17.75, 26.06], [10.64, 10.64, 24.85], [17.29, -4.93, 33.29], [8.27, 21.86, 34.73], [-7.54, 29.0, 24.14], [6.64, -0.77, 20.05], [13.23, 2.97, 30.36], [2.45, 6.47, 35.64], [5.79, 8.34, 29.54], [0.34, 8.26, 18.25], [10.89, -10.39, 30.75], [11.81, -12.4, 31.04], [15.32, 9.22, 24.24], [16.32, 14.2, 34.04], [7.84, 12.61, 32.81], [8.42, 0.26, 33.11], [1.29, -12.64, 27.01], [9.64, 4.91, 35.51], [1.97, 10.27, 18.72], [4.87, 12.84, 23.68], [0.69, 9.24, 23.22], [10.5, 4.52, 18.69], [20.67, 27.79, 26.71], [15.33, 8.5, 31.07], [6.48, -7.34, 17.96], [10.71, 4.75, 20.27], [10.59, -6.38, 32.16], [7.21, 5.85, 34.7], [13.63, 11.38, 33.16], [3.86, -17.17, 23.94], [13.76, 5.11, 30.52], [13.69, 9.69, 29.02], [5.12, 2.79, 35.57], [-2.9, 14.65, 27.04], [7.58, -4.24, 23.4], [12.49, 1.83, 23.82], [12.82, 0.8, 34.49], [33.56, 12.78, 29.53], [23.15, 16.38, 25.56], [25.31, 3.41, 32.22], [3.83, 4.21, 18.66], [9.23, 3.5, 18.53], [25.53, -4.85, 26.64], [3.14, 1.05, 22.83], [29.17, -2.65, 30.55], [13.82, 11.49, 20.91], [9.03, 7.78, 19.67], [1.97, 1.94, 35.64], [20.83, 1.48, 27.17], [21.31, 6.04, 24.83], [21.28, 3.94, 28.33], [-2.86, -15.58, 28.68], [21.94, -3.92, 30.26], [20.21, 6.6, 22.13], [18.81, 14.14, 31.57], [7.87, 2.73, 18.06], [7.85, -2.3, 22.08], [-0.46, 12.45, 24.05], [2.05, 11.65, 19.57], [15.92, 27.73, 25.1], [-8.3, 20.87, 23.37], [8.5, 6.06, 35.68], [9.81, 3.61, 33.29], [20.92, 13.31, 21.96], [9.71, 4.48, 21.89], [9.98, -2.93, 28.14], [-1.78, 22.04, 20.55], [28.35, -9.18, 25.63], [1.55, 18.58, 22.26], [19.61, -3.43, 24.87], [14.97, 7.98, 33.16], [4.25, 1.13, 33.06], [10.52, 10.44, 26.92], [9.2, 8.01, 21.28], [8.6, -1.11, 26.63], [3.89, 15.27, 22.28], [11.96, 14.9, 18.13], [14.6, -10.56, 25.2], [15.42, 13.1, 25.83], [1.29, 9.37, 17.56], [0.64, 13.78, 35.3], [5.88, -14.14, 24.14], [13.42, 16.09, 32.64], [4.72, 0.91, 27.47], [7.08, -5.95, 32.27], [-0.26, -0.54, 29.02], [6.37, 5.21, 20.88], [24.81, -0.41, 27.04], [11.46, -3.04, 24.78], [12.74, 3.84, 24.25], [16.27, -0.59, 22.66], [11.72, 8.53, 29.13], [26.99, -4.48, 28.99], [-3.4, 1.52, 19.04]]}, "run_times": ["r²SCAN relaxation (289 atoms): 106 s on 16 vCPUs (AMD EPYC).", "r²SCAN single point with a search for lower states in the DFT code (289 atoms): 267 s on 16 vCPUs (AMD EPYC).", "HSE06 relaxation (289 atoms): 528 s on 32 vCPUs (AMD EPYC).", "HSE06 single point with a search for lower states in the DFT code (289 atoms): 1,065 s on 32 vCPUs (AMD EPYC).", "HISS single point with a search for lower states in the DFT code (289 atoms): 1,199 s on 32 vCPUs (AMD EPYC).", "TASK single point with a search for lower states in the DFT code (289 atoms): 371 s on 16 vCPUs (AMD EPYC)."]}